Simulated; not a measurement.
{"formula": "Ag2WO4", "space_group": "Pnnm", "property": "an insulator's band gap by Slater's half-occupation idea, a semilocal stand-in for GW", "method": {"name": "the DFT-1/2 method, starting from the crystal as relaxed in r²SCAN", "program": "VASP 6.6.1; Quantum ESPRESSO 7.5 for the free atoms' tabulated potentials", "run_in": "PBEsol-1/2", "in_general": "Ferreira, Marques and Teles's method (2008) adds to PBEsol the change in an atom's potential on losing half an electron, cut off to give the widest gap. It is self-consistent, without spin–orbit coupling. Against Tran and Blaha's measured gaps (2017), ours average 0.3 eV too wide for 32 semiconductors (at worst 1.0), and too narrow for five wide-gap oxides (0.5), seven wide-gap halides (1.0), and copper(I) oxide and halides (0.9). Quantum ESPRESSO's atomic code gives that change in the potential, and VASP the levels. Our own scripts trim the change, add it to the PAW data, choose the shells and radii, and find the band edges.", "caveats": ["Its base functional and its rule for d shells were kept here partly because the alternatives overshot measured gaps further, and this crystal may have been among those compared."]}, "notes": ["In plain PBEsol, the valence top's projection on the atoms' orbitals is 62% Ag d and 31% O p. Half an electron was taken from each of Ag 4d and O 2p."], "values": {"band_gap_in_PBEsol-1/2_in_eV": 2.81, "excess_of_the_least_direct_gap_over_the_band_gap_in_PBEsol-1/2_in_eV": 0.01}, "structure": {"cell": {"a": 6.169, "b": 10.136, "c": 12.125}, "sites": [["Ag", "2a", 0, 0, 0], ["Ag", "2c", 0, 0.5, 0], ["Ag", "4e", 0, 0, 0.2818], ["Ag", "8h", 0.0117, 0.2456, 0.1491], ["W", "4f", 0, 0.5, 0.3558], ["W", "4g", 0.4858, 0.7262, 0], ["O", "4g", 0.2961, 0.3896, 0], ["O", "4g", 0.3391, 0.916, 0], ["O", "8h", 0.1655, 0.6535, 0.3896], ["O", "8h", 0.1823, 0.1748, 0.3867], ["O", "8h", 0.1857, 0.4228, 0.2637]], "relaxed_in": "r²SCAN", "starting_structure": "a calculated one from the Materials Project"}, "notes_on_the_results": {"notes": ["Band gap in PBEsol-1/2, by VASP, on the structure that r²SCAN gave: 2.81 eV, indirect, from Γ to the zone-boundary point k = (0, 0.5, 0). The least direct gap is 2.82 eV, at a point near k = (0, 0.37, 0). Here k is in the reciprocal axes of the conventional cell.", "The radii were scanned on a coarser k-mesh, where plain PBEsol gives a gap of 1.43 eV. With Ag 4d's potential cut off at 1.11, 1.30 and 1.52 Å, the gap is 2.71, 2.80 and 2.68 eV, against 1.65 without it, so 1.28 Å was taken, at the peak of a curve through those. With O 2p's potential cut off at 1.10, 1.29 and 1.50 Å, the gap is 2.73, 2.80 and 2.73 eV, against 1.96 without it, so 1.28 Å was taken, at the peak of a curve through those.", "With the correction, the projection is 67% Ag d and 27% O p at the valence top, and 38% W d, 25% Ag s and 13% Ag d at the conduction bottom.", "Band gap in r²SCAN itself, by our DFT code in the ground state: 1.87 eV, indirect, from a point near k = (0, 0.26, 0) to the zone-boundary point k = (0, 0.5, 0)."]}, "run_times": {"this_calculation": ["VASP, PBEsol-1/2 ground state and band-edge search, with the coarser runs that choose the correction (56 atoms, 12 k-points): 3.8 h on 16 vCPUs (AMD EPYC)."]}}